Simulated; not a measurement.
{"formula": "Mo2Ga2C", "space_group": "P6_3/mmc", "property": "vacancy", "of": {"defect": "Ga vacancy", "charge": 0}, "method": {"name": "r²SCAN supercell, relaxed in a fixed cell", "program": "dft", "known_error": "In 25 pure metals the vacancy's energy was 0.3 eV from the measured one on average and up to 1.1 eV off; no alloy or metallic compound was checked, and of magnetic compounds only two oxides, whose O vacancies were 0.3 and 0.9 eV too high."}, "notes": ["It is in a supercell of 90 atoms that repeats every 9.1 Å.", "In the compound the chemical potential of Ga is at most its element's, and wherever it is lower, the vacancy costs less by as much."], "structure": {"cell": {"a": 3.048, "c": 17.96}, "sites": [["Mo", "4f", "1/3", "2/3", 0.0652], ["Ga", "4f", "1/3", "2/3", 0.6817], ["C", "2a", 0, 0, 0]], "relaxed_in": "r²SCAN", "starting_structure": "a calculated one from the Materials Cloud three-dimensional crystals database, as copied in the data set Massive Atomic Diversity"}, "values": {"formation_energy_with_its_atom_put_in_its_element_eV": 2.33, "the_same_with_no_atom_moved_eV": 2.52, "element_as": "α-Ga (space group Cmce)", "change_of_net_moment_muB": 0.0}, "ground_state": {"method": "r²SCAN", "program": "dft", "energy_above_hull_meV_per_atom": 22, "magnetic_order": "none"}, "notes_on_the_results": {"notes": ["Relaxing moves the nearest atoms: 1 Ga by 0.12 Å outwards; 3 Mo by 0.02 Å outwards on average.", "A learned potential (PET-OMat) gave DFT its first guess, and found no other low minimum by pushing the atoms around this vacancy."]}, "run_times": {"this_property": ["The learned potential PET-OMat, relaxations of a supercell with a vacancy (89 atoms, 1 defect position): 39 s on 16 vCPUs (Intel Xeon).", "r²SCAN relaxation in a fixed cell, 2 runs (18 k-points): 63 s (90 atoms, 4 steps) and 77 s (89 atoms, 5 steps) on 16 vCPUs (AMD EPYC).", "r²SCAN single point, 4 runs (89 atoms): from 49 s (18 k-points) to 3.1 min (196 k-points) on 16 vCPUs (AMD EPYC), summing to 8.0 min.", "r²SCAN single point, 2 runs (10 atoms): 9 s (162 k-points) and 27 s (1,764 k-points) on 4 vCPUs (AMD EPYC).", "Together these used 3.0 vCPU-hours.", "Its runs, timed or not, include those on the perfect crystal, but not any shared ones behind its element's energy."]}}